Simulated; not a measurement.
{"formula": "Y3Fe2Co6Ni", "space_group": "R-3m", "property": "magnetic ground state among collinear orders", "method": {"name": "r²SCAN", "program": "dft", "known_error": "On metals of V to Ni other than oxides and halides in our tests, it told rightly whether a magnet has a net moment or is an antiferromagnet in 82 of 96, made strong magnets' net moments 14% too large on average, and gave moments to 13 of 22 that have no magnetic order. Its competing phases and elements may have used any of our builds. Put on one zero, their energies agreed within 0.13 meV per atom in nine of ten, but about one magnetic run in fifty ended in another state."}, "notes": ["The moments are spins alone, and a site's is that within a sphere whose radius is about 0.4 of its atom's shortest bond.", "A label such as Y1 counts that element's sites, in the structure's order.", "Moments that are too large can reverse the polarisation's sign, as they do in iron.", "r²SCAN puts the magnetic metals Cr, Fe and Co too low in energy beside many of their compounds, so one that has been made can seem unstable, most of all where that element is among its competing phases.", "In our tests r²SCAN made most magnetic metals' net moments too large, a few by over half. A weak moment can be several times too large, and even a large one may not be real."], "caution": "Some of these results are doubtful; see the notes after them.", "values": {"magnetic_order": "ferromagnetic", "kind_of_order_is_decided_in_this_method": true, "net_moment_μB_per_formula_unit": 13.09, "magnetisation_T": 0.86, "site_moments_μB": {"Y1": -0.28, "Y2": -0.28, "Fe": 2.83, "Co": 1.65, "Ni": 0.57}, "spin_polarisation_at_fermi_level_percent": -36, "list_of_orders": [{"order": "parallel spins", "energy_meV_per_magnetic_atom": 0}, {"order": "spins opposed in none of the Co–Fe pairs at 2.41 Å, none at 2.46 Å and 1/3 of the Co–Co pairs at 4.38 Å", "energy_meV_per_magnetic_atom": 12.4}, {"order": "spins opposed in 1/3 of the Co–Fe pairs at 2.41 Å, none at 2.46 Å and 4/9 of the Co–Co pairs at 4.38 Å", "energy_meV_per_magnetic_atom": 89}, {"order": "spins opposed in all of the Co–Fe pairs at 2.41 Å, none at 2.46 Å and none of the Co–Co pairs at 4.38 Å", "energy_meV_per_magnetic_atom": 158}, {"order": "Co opposed to Fe (spins opposed in all of the Co–Fe pairs at 2.41 Å, all at 2.46 Å and none of the Co–Co pairs at 4.38 Å) (1.1 μB on Co)", "energy_meV_per_magnetic_atom": 180}]}, "structure": {"cell": {"a": 5.064, "c": 24.077}, "sites": [["Y", "3a", 0, 0, 0], ["Y", "6c", 0, 0, 0.1421], ["Fe", "6c", 0, 0, 0.3307], ["Co", "18h", 0.1619, 0.8381, 0.4141], ["Ni", "3b", 0, 0, 0.5]], "relaxed_in": "r²SCAN", "starting_structure": "a calculated one from the Open Quantum Materials Database"}, "ground_state": {"method": "r²SCAN", "program": "dft", "energy_above_hull_meV_per_atom": 83}, "notes_on_the_results": {"notes": ["By their coarse meshes of k-points, the list's energies can be several meV off.", "The polarisation is averaged over about 0.1 eV, and is negative since it favours the minority spin.", "The opposed moments on Y are too small to count in the order's name, and over 0.5 μB they would make it ferrimagnetic.", "This is the lowest state found from 15 collinear starts. The list's distances and energies, per Fe or Co or Ni atom, are from rougher runs with fewer k-points, on the structure relaxed from parallel spins. With the two compared states relaxed and with the full k-points, the best other state lies 10.7 meV per Fe or Co or Ni atom higher. The list leaves out further states, from +119 up."]}}